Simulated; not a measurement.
{"property": "migration barrier, by several methods", "host": "BN", "host_structure": "zinc-blende", "defect": "interstitial Li", "charge": 1, "unpaired_electrons": 0, "definition": "The highest point of the lowest path that was found on which the guest can travel without end in at least one direction, counted from the defect's lowest form (a form is a relaxed local minimum), at a fixed charge and spin. As for diffusion in equilibrium, the path needn't pass through that form, though a guest that starts there has to get out of it first. The guest may take a host atom's site while that atom stays beside it (within 3.3 Å for the lowest form, unless the path has a lower one, and about 4.7 Å on the way, or 0.3 Å more in the larger cell). It leaves out the energy to form the defect, and any trapping at others. That path is r²SCAN's, for travel in all three dimensions. Only this charge was tried. It needn't be the stable one at a given Fermi level.", "in_every_method": "The structures are r²SCAN's, in fixed supercells on the host's r²SCAN lattice, and the other methods' values are at those. A method shares the doubts of those that it builds on. There is no zero-point, thermal or spin–orbit term, and the two functionals have no added dispersion term. The values are for supercells with no spin polarisation, and a state with opposite moments on two parts of the defect can be lower. A charged cell has a uniform background, and no correction, which would nearly cancel in a barrier.", "check_against_measurements": "Only the two functionals were set against measurements of anything like this defect. The search can miss a lower form or path, which no later method would mend, and a measured barrier can include trapping or be along a harder direction.", "methods": [{"method": "r²SCAN", "program": "dft", "how": "Plane-wave PAW DFT, on the host's r²SCAN lattice, with the supercell fixed and all atoms free. Forms were relaxed from many starts and joined by climbing-image elastic bands, in r²SCAN at 420 eV, in 128 sites with one mean-value k-point. The search then went on from its low forms and hops in 432 sites with the Γ point. In all it took 62 relaxations and 28 bands in r²SCAN. r²SCAN's barrier is from single points on the deciding structures, at 520 eV with one mean-value k-point. Those runs were made earlier, and aren't among the times below.", "known_error": "It missed 10 loosely measured barriers of interstitials, most in nitrides, by 0.43 eV on average (at worst 1.15 too low).", "barrier_eV": 1.78}, {"method": "HSE06", "program": "dft", "how": "r²SCAN's value, plus the change from r²SCAN to HSE06 in self-consistent single points, in 128 sites at 520 eV with one mean-value k-point.", "known_error": "With its own structures it did about as well as r²SCAN on those.", "barrier_eV": 1.79}, {"method": "RPA+ on r²SCAN's orbitals", "program": "dft", "how": "r²SCAN's value, plus the change from r²SCAN to exact exchange with random-phase correlation and a local short-range correction, evaluated once on r²SCAN's orbitals. That is for the whole cell of 128 sites at 500 eV, without the cores' correlation, at the one k-point (½, ½, 0).", "known_error": "It wasn't checked on this sort of defect, and was no nearer than r²SCAN to other guests' measured barriers. Another k-point moved its change by up to 0.24 eV in a test with a small gap, and by 0.03 or less in four others.", "barrier_eV": 1.81, "each_run_with_its_scf": ["12.6 minutes on 32 vCPUs, with 21 GiB", "12.2 minutes on 32 vCPUs, with 22 GiB"]}, {"method": "RPA+ on HSE06's orbitals", "program": "dft", "how": "HSE06's value, plus the change from HSE06 to exact exchange with random-phase correlation and a local short-range correction, evaluated once on HSE06's orbitals. That is for the whole cell of 128 sites at 500 eV, without the cores' correlation, at the one k-point (½, ½, 0).", "known_error": "It wasn't checked on this sort of defect, and was no nearer than r²SCAN to other guests' measured barriers. Other k-points moved its change by up to 0.05 eV in five hops in Si and Ge.", "barrier_eV": 1.81, "each_run_with_its_scf": ["16.2 minutes on 32 vCPUs, with 27 GiB", "15.9 minutes on 32 vCPUs, with 27 GiB"]}, {"method": "CCSD(T) embedded in RPA+", "program": "dft", "how": "The value in RPA+ on HSE06's orbitals, plus the change when coupled cluster with singles, doubles and perturbative triples replaces it for 58 electrons on and around 1 Li, 7 N and 7 B, in the same cell and at the same k-point. It keeps about 8 to 11 virtual natural orbitals for each occupied one, with an MP2 correction for more. The rest of the crystal stays in RPA+.", "known_error": "It wasn't checked on this sort of defect, and was no nearer than r²SCAN to other guests' measured barriers. A larger region or more virtual orbitals moved it by up to 0.03 eV in five simple closed-shell hops.", "barrier_eV": 1.84, "each_run_with_its_scf_and_rpa": ["37.4 minutes on 32 vCPUs, with 37 GiB", "42.6 minutes on 32 vCPUs, with 37 GiB"]}], "warnings_in_those_runs": {"correlation_precision": "With these settings, the correlated method runs partly below double precision."}, "structures": {"about": "r²SCAN's places in the smaller cell, in Å, of the atoms near the change, at the minimum and then at the saddle, where like atoms are paired by nearness. The saddle needn't lie beside the minimum, so the arrows needn't show a single hop, and an atom's periodic image may be nearer to the guest than the place that is shown. A star marks CCSD(T)'s region.", "unit_cell_ang": [[3.61, 0.0, 0.0], [0.0, 3.61, 0.0], [0.0, 0.0, 3.61]], "supercell_ang": [[0.0, 7.219, 7.219], [7.219, 0.0, 7.219], [7.219, 7.219, 0.0]], "atoms": ["Li* 0.00 0.00 0.00 → 0.46 0.46 -0.46", "N* 0.93 -0.93 -0.93 → 0.93 -0.98 -0.94", "N* -0.93 0.93 -0.93 → -0.98 0.93 -0.94", "N* 0.93 0.93 0.93 → 0.94 0.94 0.98", "N* -0.93 -0.93 0.93 → -0.88 -0.88 0.88", "B* 0.00 1.90 0.00 → -0.05 1.97 0.06", "B* 0.00 0.00 -1.90 → -0.05 -0.06 -1.97", "B* 1.90 0.00 0.00 → 1.97 -0.05 0.06", "B* -1.90 0.00 0.00 → -1.83 0.01 -0.01", "B* 0.00 0.00 1.90 → 0.01 0.01 1.84", "B* 0.00 -1.90 0.00 → 0.01 -1.83 -0.01", "B* 1.81 1.81 -1.81 → 1.80 1.80 -1.80", "N* 2.72 0.91 -0.91 → 2.72 0.89 -0.89", "N* 0.91 0.90 -2.72 → 0.89 0.89 -2.72", "N* 0.91 2.72 -0.91 → 0.89 2.72 -0.89", "B -1.82 1.82 -1.82 → -1.84 1.83 -1.83", "B 1.83 -1.82 -1.82 → 1.83 -1.84 -1.83", "B 1.83 1.82 1.82 → 1.83 1.83 1.84", "N 2.72 -0.91 0.91 → 2.75 -0.93 0.93", "N -0.91 0.91 2.72 → -0.90 0.91 2.71", "N -0.91 2.72 0.91 → -0.93 2.75 0.93", "N -2.72 0.91 0.91 → -2.71 0.91 0.90", "N -0.91 -2.72 -0.91 → -0.90 -2.71 -0.91", "N 0.90 -2.72 0.91 → 0.91 -2.71 0.90", "N -0.91 -0.91 -2.72 → -0.93 -0.93 -2.75", "N 0.90 -0.91 2.72 → 0.91 -0.90 2.71", "N -2.72 -0.91 -0.91 → -2.71 -0.91 -0.91", "B -1.81 1.81 1.81 → -1.82 1.80 1.82", "B -1.81 -1.81 -1.81 → -1.82 -1.82 -1.80", "B 1.81 -1.81 1.81 → 1.80 -1.82 1.82", "B -1.82 -1.82 1.82 → -1.80 -1.80 1.80"]}, "run_times": ["r²SCAN single point, in the DFT code, 2 runs (129 atoms): 7 to 8 s each on 16 vCPUs (AMD EPYC).", "HSE06 single point, in the DFT code, 2 runs (129 atoms): 25 to 29 s each on 16 vCPUs (AMD EPYC).", "RPA+ single point on r²SCAN's orbitals, in the DFT code, 2 runs (129 atoms): 734 to 758 s each on 32 vCPUs (AMD EPYC).", "RPA+ single point on HSE06's orbitals, in the DFT code, 2 runs (129 atoms): 958 to 976 s each on 32 vCPUs (AMD EPYC).", "CCSD(T) within RPA+ single point on HSE06's orbitals, in the DFT code, 2 runs (129 atoms): 2,245 to 2,558 s each on 32 vCPUs (AMD EPYC)."]}